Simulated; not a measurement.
{"formula": "Ag2SeO4", "space_group": "Fddd", "property": "band gap", "method": {"name": "HSE06, without phonons or spin–orbit coupling, but for the values that name the coupling", "program": "dft", "known_error": "In our tests on 80 compounds of Cu or Ag, HSE06 missed the measured gap by 0.35 eV on average, and was usually too narrow."}, "notes": ["HSE06's band edges were sought on its k-mesh, at points where the ground state's bands lie at or near their edges, and where its own levels pointed to a narrower gap. So a place that symmetry doesn't fix is usually taken from those bands, and is only rough.", "Coordinates of k are in the reciprocal axes of the conventional cell."], "caution": "The crystal's structure or ground state is in some doubt; see the notes after the results.", "values": {"band_gap_eV": 2.19, "gap_type": "indirect", "valence_top_at": "near k = (0, 0, 0.8)", "conduction_bottom_at": "Γ", "least_direct_gap_eV": 2.41, "least_direct_gap_at": "Γ", "band_gap_with_spin_orbit_eV": 2.16}, "structure": {"origin_choice": 2, "cell": {"a": 5.819, "b": 11.057, "c": 12.827}, "sites": [["Ag", "16f", 0.125, 0.4271, 0.125], ["Se", "8a", 0.125, 0.125, 0.125], ["O", "32h", 0.0347, 0.2856, 0.4491]], "relaxed_in": "r²SCAN", "starting_structure": "a measured one from the Crystallography Open Database"}, "ground_state": {"method": "r²SCAN", "program": "dft", "energy_above_hull_meV_per_atom": 0, "band_gap_eV": 0.91, "magnetic_order": "none"}, "notes_on_the_results": {"notes": ["The gap with spin–orbit coupling is HSE06's, less the 0.03 eV that the coupling takes from the gap in r²SCAN on this structure.", "The remaining notes are on the crystal's structure and ground state.", "Its cell's b ends 6% longer than in the measured structure from which it began, which is beyond the usual error."]}, "run_times": {"this_property": ["HSE06 single point with band energies (14 atoms, 5×5×5 k-mesh, bands at 2 k-points): 2.2 min on 16 vCPUs (AMD EPYC).", "r²SCAN+SOC single point with band energies (14 atoms, 96 k-points, with a search for the band edges): 4.6 min on 16 vCPUs (AMD EPYC).", "Together these used 1.8 vCPU-hours.", "Of these, the runs added for a study of the band edges with spin–orbit coupling used 74 vCPU-minutes."]}}